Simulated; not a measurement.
{"formula": "La3NbO7", "space_group": "C222_1", "property": "spin–orbit splittings at the band edges", "method": {"name": "r²SCAN with spin–orbit coupling", "program": "dft", "known_error": "In our tests on 11 semiconductors with no atom heavier than tellurium, r²SCAN's split-off energies were typically 5% under the measured ones (in Carrier and Wei, arXiv:cond-mat/0403409), while its gaps are usually too narrow, and its spin splittings have had only one test against measurement (Sakano et al., arXiv:1205.3005)."}, "notes": ["The bands, and so the gap, were made self-consistent with spin–orbit coupling, with no atom moved.", "Coordinates of k are in the reciprocal axes of the conventional cell.", "The remaining notes are on the crystal's structure and ground state.", "In a wide-gap oxide of Ti, V, Nb, Ta, Mo or W, the gap in r²SCAN is typically 0 to 15% below the measured edge of absorption, by our tests."], "values": {"r²SCAN_gap_without_the_coupling_eV": 3.5, "r²SCAN_gap_with_the_coupling_eV": 3.47, "valence_top_at": "near k = (0, 0.75, 0)", "conduction_bottom_at": "Γ", "valence_spin_splitting_meV": 3, "conduction_spin_splitting_meV": 0, "conduction_spin_splitting_coefficient_α_eV_Å": 0.1}, "measured": ["Measured on La3NbO7 (phase not stated): band gap 3.9 eV (powder)."], "structure": {"cell": {"a": 7.774, "b": 11.052, "c": 7.824}, "sites": [["La", "4a", 0.0198, 0, 0], ["La", "8c", 0.2339, 0.2672, 0.7556], ["Nb", "4a", 0.5009, 0, 0], ["O", "4b", 0, 0.1285, 0.25], ["O", "4b", 0, 0.552, 0.25], ["O", "4b", 0, 0.8655, 0.25], ["O", "8c", 0.1779, 0.3772, 0.0333], ["O", "8c", 0.1963, 0.38, 0.478]], "relaxed_in": "r²SCAN", "starting_structure": "a calculated one from the Alexandria database"}, "ground_state": {"method": "r²SCAN", "program": "dft", "energy_above_hull_meV_per_atom": 8, "magnetic_order": "none"}, "notes_on_the_results": {"notes": ["Without the coupling, neither edge is a threefold level that lies clear of the other bands, so no split-off energy is given.", "Spins at the valence edge: the band's two branches lie 3.4 meV apart. The edge lies 0.142 Å⁻¹ from the zone-boundary point k = (0, 1, 0), where time reversal makes them meet, and 12 meV higher than the band there. That is more than the splitting, so the edge has been moved by something else, and no linear coefficient describes it.", "Spins at the conduction edge: the band's two branches lie within 1 meV of each other. Near Γ they part by 2αk, with a linear coefficient α of 0.10 eV Å along [0 0 1] and next to nothing across it. The spins keep mostly to one axis, along [0 0 1]. Their component along it makes up 99% of their squared length, with each direction of k weighted by its splitting squared. By the same measure, Rashba's pattern makes up 0%. But the spin–orbit field that splits the branches keeps less to one axis than the spins do, since they follow it more fully along some axes than along others. The field's share, which is the largest α² over the sum of α² along α's three principal axes, is 95%, and counts as the overall share.", "The remaining notes are on the crystal's structure and ground state.", "The crystal lies 8 meV per atom above another structure of this formula, a measured one (COD 1001651) in space group Pnma."]}, "run_times": {"this_property": ["r²SCAN+SOC single point with band energies (22 atoms, 36 k-points, with a search for the band edges over many further k-points): 84 s on 16 vCPUs (AMD EPYC)."]}}